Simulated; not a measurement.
{"film": "amorphous In–Ga–Zn oxide (In:Ga:Zn = 2:1:3)", "defect": "an oxygen vacancy", "method": "Plane-wave PAW DFT in VASP 6.6.1, with the potentials In_d, Ga_d_GW, Zn, O and H, at 450 eV, in a periodic amorphous cell of about 72 metal atoms, made self-consistent at the one k-point (¼, ¼, ¼). Each run begins with a rough one in PBEsol, which in a charged cell gives a BRMIX warning, as it starts from neutral atoms. Every run is a single point at a structure that r²SCAN relaxed in our DFT code, in a cell that a learned potential had quenched. A defect's structure is a minimum from a search about one site. It needn't be the lowest there, nor its charge the stable one. The cell has one defect for about 100 O, and a uniform background cancels any charge. Its O are matched to the perfect film's by the least movement, which also names any vacant site, and a distance from the defect is from the nearest of that site and its H. The O K edge is the absorption of X-rays by one O's 1s electron, in the dipole approximation, as the mean of three polarisations. The cell is made self-consistent, without spin, with a whole 1s electron or half of one taken from that O and from the cell, in the meta-GGA r²SCAN or LAK. With that density held, the empty levels are found at four special k-points. A line's energy is its level, plus the cost in total energy of the whole hole in the same functional, plus one constant for each method, which puts crystalline ZnO's highest peak at 537.6 eV, the median of seven published spectra, which span 1.1 eV. Lines are Gaussians, 1 eV wide at half height, and there are no vibrations or excitations of a second electron. Everything is for 528 to 548 eV. The edge is where the cross-section first reaches 0.25 Mb, the mean energy is weighted by it, and a peak is a maximum that stands out by 3% of the highest. An initial-state shift is the depth of r²SCAN's 1s level with no hole, less the mean in the perfect cell. For that, the levels of the half of the atoms that lie furthest from the defect are aligned with the perfect cell's. The O is the hydroxyl's, or at a vacancy the one within 4 Å whose level the vacancy changes most, up or down. It's compared with the O at the same site of the perfect film. A film's spectrum would be the mean over all its O. In, Ga and Zn count as bonded to O within 2.65, 2.35 and 2.5 Å, and to H within 2.45, 2.2 and 2.25, and H to O within 1.3. Sites with no such form, which can be most of them, give no value. Two sites that lead to one form count once, and a quantity is over those that have it in all its methods.", "film's_making": "The film is modelled by 7 cubic, periodic and stoichiometric cells of 162 atoms, with no surface and no hydrogen of their own. A learned potential cooled each from a melt, at 10 K/ps from 1,900 to 700 K, at no pressure. 3 more of this film's cells were dropped for beginning to crystallise. r²SCAN relaxed the cells to zero pressure, though a cube keeps a shear stress of about 1 GPa, and aged them: it put a vacancy (neutral, and +2) or a proton at each O, or a hydride beside each metal atom, relaxed, undid that and relaxed again, and kept any form that was over 0.04 eV lower with no O–O or metal–metal bond. A wider search can still find lower ones. A sputtered or ALD film isn't made so, and its structure may differ.", "known_errors": "At three sites in r²SCAN with a whole hole, a 3×3×3 mesh in place of the four k-points changed the cross-section by 1% on average, and moved the edge and peaks by at most 0.1 eV, though a faint peak can come or go. No larger cell was tried, and no second code has repeated a spectrum.", "lab_check": "Six measured peaks of crystalline β-Ga₂O₃, In₂O₃ and Mg(OH)₂ were compared with our nearest ones. On the scale that we had fixed beforehand, from the highest peaks of ZnO and MgO, r²SCAN's with a whole hole were 1.0 eV off on average, or 30% of the peaks' spacing, which misses our bar of 15%. That matched different peaks of MgO, so after seeing the spectra we set the scale here on ZnO alone. On it the miss is 0.5 eV (15%) with a whole hole in either functional, which is no fresh test. Half a hole does as well on the oxides, but gives no separate first peak in the hydroxide. The heights weren't checked, and we found no measured spectrum of a film like these or of a defect.", "summary_of": "O K edges", "density_g/cm³": 6.06, "cells": 7, "the change from the perfect film in the edge of the most changed O within 4 Å at charge +2, in eV": {"values": 30, "how_many_of_those_are_of_a_form_that": {"leaves a lasting rearrangement of the film": 10, "lies over another that a wider search found at its site": 6}, "mean": {"r²SCAN, whole hole": -0.15, "r²SCAN, half a hole": -0.19, "LAK, whole hole": -0.2}, "standard_deviation": {"r²SCAN, whole hole": 0.36, "r²SCAN, half a hole": 0.36, "LAK, whole hole": 0.37}, "least": {"r²SCAN, whole hole": -1.16, "r²SCAN, half a hole": -1.06, "LAK, whole hole": -1.3}, "most": {"r²SCAN, whole hole": 0.5, "r²SCAN, half a hole": 0.49, "LAK, whole hole": 0.41}, "mean_by_the_atom's_neighbours,_or_for_a_hydroxyl's_H_by_its_O's": {"In3Zn (3 values)": {"r²SCAN, whole hole": -0.25, "r²SCAN, half a hole": -0.26, "LAK, whole hole": -0.3}, "InGaZn2 (5 values)": {"r²SCAN, whole hole": -0.2, "r²SCAN, half a hole": -0.24, "LAK, whole hole": -0.27}, "InZn3 (7 values)": {"r²SCAN, whole hole": -0.18, "r²SCAN, half a hole": -0.25, "LAK, whole hole": -0.25}}}, "the change from the perfect film in the edge of the most changed O within 4 Å at charge 0, in eV": {"values": 27, "how_many_of_those_are_of_a_form_that": {"leaves a lasting rearrangement of the film": 5, "is shallow in r²SCAN, and may ionise in a larger cell": 7}, "mean": {"r²SCAN, whole hole": -0.35, "r²SCAN, half a hole": -0.46, "LAK, whole hole": -0.36}, "standard_deviation": {"r²SCAN, whole hole": 0.28, "r²SCAN, half a hole": 0.3, "LAK, whole hole": 0.28}, "most": {"r²SCAN, whole hole": 0.14, "r²SCAN, half a hole": 0.03, "LAK, whole hole": 0.12}, "mean_by_the_atom's_neighbours,_or_for_a_hydroxyl's_H_by_its_O's": {"In2Ga (3 values)": {"r²SCAN, whole hole": -0.24, "r²SCAN, half a hole": -0.26, "LAK, whole hole": -0.26}, "In2Zn2 (4 values)": {"r²SCAN, whole hole": -0.56, "r²SCAN, half a hole": -0.66, "LAK, whole hole": -0.57}, "InGaZn2 (5 values)": {"r²SCAN, whole hole": -0.18, "r²SCAN, half a hole": -0.33, "LAK, whole hole": -0.2}}}, "the change from the perfect film in the mean energy of the most changed O within 4 Å at charge +2, in eV": {"values": 30, "how_many_of_those_are_of_a_form_that": {"leaves a lasting rearrangement of the film": 10, "lies over another that a wider search found at its site": 6}, "mean": {"r²SCAN, whole hole": -0.06, "r²SCAN, half a hole": -0.1, "LAK, whole hole": -0.07}, "standard_deviation": {"r²SCAN, whole hole": 0.29, "r²SCAN, half a hole": 0.29, "LAK, whole hole": 0.28}, "least": {"r²SCAN, whole hole": -0.59, "r²SCAN, half a hole": -0.64, "LAK, whole hole": -0.61}, "most": {"r²SCAN, whole hole": 0.62, "r²SCAN, half a hole": 0.49, "LAK, whole hole": 0.57}, "mean_by_the_atom's_neighbours,_or_for_a_hydroxyl's_H_by_its_O's": {"In3Zn (3 values)": {"r²SCAN, whole hole": -0.25, "r²SCAN, half a hole": -0.33, "LAK, whole hole": -0.27}, "InGaZn2 (5 values)": {"r²SCAN, whole hole": -0.07, "r²SCAN, half a hole": -0.12, "LAK, whole hole": -0.08}, "InZn3 (7 values)": {"r²SCAN, whole hole": 0.06, "r²SCAN, half a hole": 0.03, "LAK, whole hole": 0.05}}}, "the change from the perfect film in the mean energy of the most changed O within 4 Å at charge 0, in eV": {"values": 27, "how_many_of_those_are_of_a_form_that": {"leaves a lasting rearrangement of the film": 5, "is shallow in r²SCAN, and may ionise in a larger cell": 7}, "mean": {"r²SCAN, whole hole": -0.08, "r²SCAN, half a hole": -0.19, "LAK, whole hole": -0.09}, "standard_deviation": {"r²SCAN, whole hole": 0.16, "r²SCAN, half a hole": 0.19, "LAK, whole hole": 0.17}, "least": {"r²SCAN, whole hole": -0.46, "r²SCAN, half a hole": -0.55, "LAK, whole hole": -0.46}, "most": {"r²SCAN, whole hole": 0.13, "r²SCAN, half a hole": 0.07, "LAK, whole hole": 0.13}, "mean_by_the_atom's_neighbours,_or_for_a_hydroxyl's_H_by_its_O's": {"In2Ga (3 values)": {"r²SCAN, whole hole": -0.21, "r²SCAN, half a hole": -0.26, "LAK, whole hole": -0.23}, "In2Zn2 (4 values)": {"r²SCAN, whole hole": 0.07, "r²SCAN, half a hole": -0.06, "LAK, whole hole": 0.08}, "InGaZn2 (5 values)": {"r²SCAN, whole hole": -0.16, "r²SCAN, half a hole": -0.26, "LAK, whole hole": -0.16}}}, "the edge of the most changed O within 4 Å at charge +2, in eV": {"values": 30, "how_many_of_those_are_of_a_form_that": {"leaves a lasting rearrangement of the film": 10, "lies over another that a wider search found at its site": 6}, "mean": {"r²SCAN, whole hole": 531.68, "r²SCAN, half a hole": 531.5, "LAK, whole hole": 531.57}, "standard_deviation": {"r²SCAN, whole hole": 0.43, "r²SCAN, half a hole": 0.47, "LAK, whole hole": 0.44}, "least": {"r²SCAN, whole hole": 530.97, "r²SCAN, half a hole": 530.84, "LAK, whole hole": 530.75}, "most": {"r²SCAN, whole hole": 532.76, "r²SCAN, half a hole": 532.65, "LAK, whole hole": 532.72}, "mean_by_the_atom's_neighbours,_or_for_a_hydroxyl's_H_by_its_O's": {"In3Zn (3 values)": {"r²SCAN, whole hole": 531.56, "r²SCAN, half a hole": 531.32, "LAK, whole hole": 531.46}, "InGaZn2 (5 values)": {"r²SCAN, whole hole": 531.79, "r²SCAN, half a hole": 531.69, "LAK, whole hole": 531.66}, "InZn3 (7 values)": {"r²SCAN, whole hole": 531.6, "r²SCAN, half a hole": 531.38, "LAK, whole hole": 531.47}}}, "the edge of the most changed O within 4 Å at charge 0, in eV": {"values": 27, "how_many_of_those_are_of_a_form_that": {"leaves a lasting rearrangement of the film": 5, "is shallow in r²SCAN, and may ionise in a larger cell": 7}, "mean": {"r²SCAN, whole hole": 531.61, "r²SCAN, half a hole": 531.36, "LAK, whole hole": 531.55}, "standard_deviation": {"r²SCAN, whole hole": 0.39, "r²SCAN, half a hole": 0.45, "LAK, whole hole": 0.37}, "most": {"r²SCAN, whole hole": 532.3, "r²SCAN, half a hole": 532.02, "LAK, whole hole": 532.25}, "mean_by_the_atom's_neighbours,_or_for_a_hydroxyl's_H_by_its_O's": {"In2Ga (3 values)": {"r²SCAN, whole hole": 531.77, "r²SCAN, half a hole": 531.66, "LAK, whole hole": 531.72}, "In2Zn2 (4 values)": {"r²SCAN, whole hole": 531.24, "r²SCAN, half a hole": 530.95, "LAK, whole hole": 531.2}, "InGaZn2 (5 values)": {"r²SCAN, whole hole": 531.98, "r²SCAN, half a hole": 531.72, "LAK, whole hole": 531.91}}}, "the mean energy of the most changed O within 4 Å at charge +2, in eV": {"values": 30, "how_many_of_those_are_of_a_form_that": {"leaves a lasting rearrangement of the film": 10, "lies over another that a wider search found at its site": 6}, "mean": {"r²SCAN, whole hole": 538.46, "r²SCAN, half a hole": 538.61, "LAK, whole hole": 538.41}, "standard_deviation": {"r²SCAN, whole hole": 0.26, "r²SCAN, half a hole": 0.3, "LAK, whole hole": 0.25}, "least": {"r²SCAN, whole hole": 537.88, "r²SCAN, half a hole": 537.89, "LAK, whole hole": 537.83}, "most": {"r²SCAN, whole hole": 539.0, "r²SCAN, half a hole": 539.19, "LAK, whole hole": 538.92}, "mean_by_the_atom's_neighbours,_or_for_a_hydroxyl's_H_by_its_O's": {"In3Zn (3 values)": {"r²SCAN, whole hole": 538.25, "r²SCAN, half a hole": 538.32, "LAK, whole hole": 538.21}, "InGaZn2 (5 values)": {"r²SCAN, whole hole": 538.6, "r²SCAN, half a hole": 538.84, "LAK, whole hole": 538.55}, "InZn3 (7 values)": {"r²SCAN, whole hole": 538.41, "r²SCAN, half a hole": 538.56, "LAK, whole hole": 538.36}}}, "the mean energy of the most changed O within 4 Å at charge 0, in eV": {"values": 27, "how_many_of_those_are_of_a_form_that": {"leaves a lasting rearrangement of the film": 5, "is shallow in r²SCAN, and may ionise in a larger cell": 7}, "mean": {"r²SCAN, whole hole": 538.46, "r²SCAN, half a hole": 538.59, "LAK, whole hole": 538.43}, "standard_deviation": {"r²SCAN, whole hole": 0.21, "r²SCAN, half a hole": 0.24, "LAK, whole hole": 0.21}, "most": {"r²SCAN, whole hole": 539.09, "r²SCAN, half a hole": 539.24, "LAK, whole hole": 539.06}, "mean_by_the_atom's_neighbours,_or_for_a_hydroxyl's_H_by_its_O's": {"In2Ga (3 values)": {"r²SCAN, whole hole": 538.35, "r²SCAN, half a hole": 538.56, "LAK, whole hole": 538.34}, "In2Zn2 (4 values)": {"r²SCAN, whole hole": 538.32, "r²SCAN, half a hole": 538.42, "LAK, whole hole": 538.31}, "InGaZn2 (5 values)": {"r²SCAN, whole hole": 538.57, "r²SCAN, half a hole": 538.76, "LAK, whole hole": 538.53}}}}